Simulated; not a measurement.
{"material": "amorphous Ti₀.₈Al₀.₂O₁.₉ on monolayer MoSe₂", "family": "amorphous insulators on monolayer channels", "design": {"channel": "MoSe2", "host": "Ti", "guest": "Al", "share": 0.2, "nitrogen": 0}, "what": "one periodic stack of amorphous Ti₀.₈Al₀.₂O₁.₉ and monolayer MoSe₂, with two interfaces", "formula": "Al8Mo12Ti32H8O80Se24", "method": "A stack is periodic, with one perfect trigonal prismatic sheet of 12 formula units between the two faces of a film of the insulator. The film was melted and quenched alone by the learned potential PET-MAD, with every mass set to 25 u, and four hydrogens on each face, which extra anions balance (two H₂O in an oxide). Restraints kept it within 21 Å, the anions apart, and each hydrogen on an anion near its face. That potential, with D3's dispersion, laid the sheet on the film and set the stack's height. Then r²SCAN+rVV10 relaxed its atoms for up to about eight steps at Γ, and r²SCAN at one other k-point lined up the sheet and the film's middle by the potentials at their atoms. The insulator's edges are medians over 6 cells of the glass alone, which PET-MAD quenched and r²SCAN relaxed. They are from PBE0 with 1/ε∞ of exact exchange, in one snapshot of PET-MAD's zero-point and 300 K vibrations. The sheet is cut from the 2H crystal, as r²SCAN+rVV10 relaxes that. Its edges are the free sheet's in HSE06, each moved as spin–orbit coupling moves r²SCAN's. The code is our DFT code, but for the crystal, the spin–orbit shifts and the glass's ε∞, which are VASP's.", "check_against_measurements": {"summary": "This method failed its check, against 20 barriers for holes by photoemission on MoS₂ and WS₂ of one or more layers. A change of insulator was 1.31 eV off (root mean square), where 0.5 was allowed and predicting no change gives 1.28. The values were 1.0 eV off, and the worst, one each of TiO₂ and ZnO, 2.5 eV. Three changes of channel on silica were 0.95 eV off, against 0.57. Six conduction edges by internal photoemission were from 0.4 eV too low to 1.4 eV too high. These figures are from before hydrogen was tethered to the anions in the melt. The channel's gap, which the barrier for electrons subtracts, is unchecked, as are the density, the permittivity and the bonds.", "properties": {}}, "caveats": ["The barriers rest on the dipoles of the film's faces, which the potential and the assumed amount of hydrogen set, and the standard errors leave that out. The potential feels no long-range field, and nothing keeps a film unpolarised. So a stack's barriers are for the film's middle, between faces whose own can differ by 2 eV. An insulator that is grown on a sheet may meet it quite differently, and its screening of the sheet's gap isn't included.", "A stack has a gap if r²SCAN gives it over 0.3 eV at its one k-point. The others are averaged in, and the mean is unsound if they are the majority.", "By our own rule, a cell is partly crystallised if its cations' strongest Bragg peak is over half a perfect crystal's. Glassy ones have 0.15 to 0.4 of it, and some lie between.", "The hybrid's gaps of these glasses can miss those of real films by about 2 eV either way. Silica's is 9.9 eV against a measured 8.9 (Afanas'ev and Stesmans, 2000).", "The quick quench leaves defects in some films, such as molecules of water, or silicon with under four anions."], "this_stack": {"electron_barrier_ev": -0.023, "hole_barrier_ev": 2.943, "r2scan_gap_at_one_k_point_ev": 1.179}, "mean_of_all_stacks": {"electron_barrier_ev": 0.104, "hole_barrier_ev": 2.815, "percent_with_a_gap": 100.0}, "partly_crystallised": false, "strongest_bragg_peak_of_the_cations": 0.353, "closest_pair_across_without_hydrogen": {"atoms": "Se–O", "angstrom": 3.01}, "hydrogens_on_no_anion": 0, "oxygens_with_two_or_more_hydrogens": 0, "quench_ps": 14.4, "structure_from_learned_potential": {"lattice_angstrom": [[11.46, 0.0, 0.0], [-5.73, 9.924, 0.0], [0.0, 0.0, 23.913]], "sites_fractional": [["Mo", 0.1819, 0.6905, 0.0547], ["Se", 0.8483, 0.3569, 0.9863], ["Se", 0.8504, 0.3572, 0.1251], ["Mo", 0.3488, 0.0244, 0.0558], ["Se", 0.014, 0.6897, 0.9862], ["Se", 0.0162, 0.6904, 0.1247], ["Mo", 0.1818, 0.1907, 0.0561], ["Se", 0.8487, 0.8567, 0.9864], ["Se", 0.8493, 0.8577, 0.1252], ["Mo", 0.3493, 0.5243, 0.0551], ["Se", 0.0159, 0.1901, 0.9861], ["Se", 0.015, 0.1911, 0.1244], ["Mo", 0.5167, 0.8572, 0.0555], ["Se", 0.1824, 0.5236, 0.9855], ["Se", 0.1825, 0.5252, 0.1231], ["Mo", 0.516, 0.3578, 0.0563], ["Se", 0.1815, 0.0246, 0.9874], ["Se", 0.1818, 0.0234, 0.1248], ["Mo", 0.6824, 0.6907, 0.0559], ["Se", 0.3495, 0.3563, 0.9869], ["Se", 0.3482, 0.3578, 0.1251], ["Mo", 0.8492, 0.0236, 0.0557], ["Se", 0.5166, 0.6907, 0.9862], ["Se", 0.5151, 0.6904, 0.1247], ["Mo", 0.6832, 0.1903, 0.056], ["Se", 0.3505, 0.8581, 0.9867], ["Se", 0.3484, 0.8567, 0.1243], ["Mo", 0.8488, 0.5235, 0.0559], ["Se", 0.5168, 0.1916, 0.9875], ["Se", 0.5158, 0.1905, 0.1255], ["Mo", 0.0149, 0.8568, 0.0557], ["Se", 0.6821, 0.5239, 0.9869], ["Se", 0.6829, 0.5245, 0.1252], ["Mo", 0.0159, 0.3572, 0.0551], ["Se", 0.683, 0.0243, 0.9864], ["Se", 0.6826, 0.0234, 0.125], ["O", 0.6883, 0.7426, 0.6569], ["O", 0.3259, 0.2553, 0.5501], ["O", 0.0983, 0.1461, 0.3556], ["Ti", 0.0829, 0.941, 0.5099], ["O", 0.1834, 0.88, 0.8778], ["Ti", 0.6816, 0.5013, 0.7889], ["O", 0.7316, 0.0096, 0.8013], ["Al", 0.5128, 0.3348, 0.3643], ["Ti", 0.8893, 0.2869, 0.4586], ["O", 0.7769, 0.6026, 0.5942], ["O", 0.7193, 0.2405, 0.4914], ["Ti", 0.5377, 0.5969, 0.7048], ["O", 0.0385, 0.9003, 0.3568], ["O", 0.918, 0.8016, 0.5437], ["O", 0.2124, 0.3066, 0.4514], ["Ti", 0.8725, 0.0242, 0.518], ["Ti", 0.8964, 0.4212, 0.7266], ["Al", 0.8968, 0.639, 0.5359], ["Ti", 0.8424, 0.7965, 0.6134], ["Al", 0.4208, 0.181, 0.5717], ["O", 0.0076, 0.645, 0.7168], ["O", 0.1838, 0.9875, 0.4482], ["Ti", 0.0672, 0.626, 0.6425], ["Ti", 0.1813, 0.2718, 0.5242], ["O", 0.0307, 0.4709, 0.464], ["Ti", 0.1419, 0.3941, 0.7049], ["O", 0.5423, 0.4934, 0.4981], ["O", 0.8315, 0.3662, 0.3986], ["Al", 0.3397, 0.9015, 0.5746], ["O", 0.4476, 0.0639, 0.5321], ["O", 0.5929, 0.2637, 0.6739], ["O", 0.0705, 0.2111, 0.6979], ["O", 0.7775, 0.4111, 0.7745], ["O", 0.0165, 0.5317, 0.3229], ["O", 0.1652, 0.6893, 0.4143], ["O", 0.3698, 0.047, 0.7886], ["O", 0.4751, 0.9166, 0.4485], ["O", 0.457, 0.6668, 0.4528], ["O", 0.5465, 0.3026, 0.4329], ["O", 0.9026, 0.9286, 0.7334], ["O", 0.9107, 0.9313, 0.4598], ["O", 0.821, 0.2401, 0.709], ["Ti", 0.4496, 0.5015, 0.5626], ["O", 0.6021, 0.0971, 0.356], ["Ti", 0.4299, 0.1318, 0.709], ["O", 0.1962, 0.9413, 0.5645], ["O", 0.0555, 0.7519, 0.4848], ["O", 0.6117, 0.4017, 0.8527], ["O", 0.6752, 0.533, 0.7051], ["Ti", 0.5683, 0.8056, 0.6248], ["O", 0.468, 0.2821, 0.7643], ["O", 0.6861, 0.9687, 0.5045], ["O", 0.5859, 0.3284, 0.5691], ["O", 0.6737, 0.9656, 0.6752], ["O", 0.3741, 0.0668, 0.6303], ["O", 0.0511, 0.4215, 0.7572], ["O", 0.8031, 0.5211, 0.4851], ["O", 0.8211, 0.9371, 0.5869], ["Al", 0.5363, 0.5742, 0.4337], ["O", 0.0772, 0.387, 0.2311], ["Ti", 0.5093, 0.2189, 0.8366], ["Ti", 0.671, 0.1368, 0.6714], ["O", 0.5298, 0.6936, 0.559], ["O", 0.2996, 0.7546, 0.5251], ["Ti", 0.6396, 0.3805, 0.493], ["O", 0.355, 0.1652, 0.8754], ["O", 0.5124, 0.0387, 0.7142], ["O", 0.1181, 0.5042, 0.6533], ["Ti", 0.484, 0.798, 0.4976], ["O", 0.8922, 0.172, 0.4108], ["Ti", 0.4541, 0.9498, 0.3741], ["Ti", 0.621, 0.084, 0.5319], ["O", 0.5028, 0.479, 0.631], ["Ti", 0.3585, 0.3632, 0.7869], ["O", 0.9978, 0.837, 0.6558], ["Ti", 0.1254, 0.8322, 0.4046], ["Ti", 0.7319, 0.9152, 0.7391], ["O", 0.0666, 0.0799, 0.5406], ["O", 0.2671, 0.4416, 0.556], ["Ti", 0.9198, 0.1107, 0.338], ["Ti", 0.9725, 0.545, 0.3917], ["O", 0.8508, 0.4615, 0.6535], ["Ti", 0.2313, 0.0198, 0.8296], ["O", 0.8275, 0.6727, 0.794], ["Ti", 0.6814, 0.4458, 0.6401], ["O", 0.7026, 0.1543, 0.5963], ["O", 0.5251, 0.5234, 0.7802], ["O", 0.4986, 0.9001, 0.5817], ["O", 0.9524, 0.0982, 0.2613], ["O", 0.937, 0.6832, 0.3914], ["O", 0.6079, 0.143, 0.8564], ["Ti", 0.9528, 0.7692, 0.7416], ["Al", 0.7296, 0.2648, 0.3411], ["O", 0.4455, 0.679, 0.6666], ["O", 0.3409, 0.2227, 0.3456], ["Al", 0.1827, 0.9409, 0.6401], ["O", 0.9583, 0.2126, 0.5178], ["Ti", 0.8563, 0.8269, 0.3949], ["Ti", 0.194, 0.0518, 0.3298], ["O", 0.8711, 0.2511, 0.3104], ["O", 0.1907, 0.1653, 0.7925], ["O", 0.0232, 0.6073, 0.5656], ["O", 0.0881, 0.9029, 0.7769], ["O", 0.4558, 0.8174, 0.3345], ["O", 0.4503, 0.4522, 0.3813], ["O", 0.2169, 0.0656, 0.693], ["Ti", 0.1344, 0.6462, 0.4929], ["Ti", 0.2487, 0.3229, 0.3763], ["O", 0.3115, 0.4025, 0.8526], ["Ti", 0.0858, 0.0773, 0.7327], ["O", 0.6975, 0.6876, 0.4096], ["O", 0.3163, 0.4379, 0.7264], ["O", 0.1662, 0.3982, 0.342], ["O", 0.6375, 0.3418, 0.3222], ["O", 0.6082, 0.7515, 0.7537], ["O", 0.2202, 0.8016, 0.6366], ["O", 0.815, 0.9323, 0.3509], ["O", 0.2833, 0.9454, 0.3567], ["Al", 0.0364, 0.3984, 0.2999], ["O", 0.1612, 0.0482, 0.2572], ["H", 0.1712, 0.4198, 0.2249], ["H", 0.0828, 0.0609, 0.2499], ["H", 0.5381, 0.8185, 0.3253], ["H", 0.9701, 0.1752, 0.2384], ["H", 0.2487, 0.8731, 0.901], ["H", 0.6837, 0.9531, 0.8327], ["H", 0.6625, 0.1211, 0.8322], ["H", 0.2997, 0.3444, 0.884]]}, "structure_after_r2scan": {"lattice_angstrom": [[11.46, 0.0, 0.0], [-5.73, 9.924, 0.0], [0.0, 0.0, 23.913]], "sites_fractional": [["Mo", 0.1897, 0.6977, 0.0494], ["Se", 0.857, 0.3641, 0.9796], ["Se", 0.8571, 0.3626, 0.1191], ["Mo", 0.3564, 0.0312, 0.0494], ["Se", 0.0219, 0.6961, 0.9804], ["Se", 0.0233, 0.6965, 0.1196], ["Mo", 0.1893, 0.1961, 0.0495], ["Se", 0.8569, 0.8624, 0.9796], ["Se", 0.8563, 0.8639, 0.1192], ["Mo", 0.3574, 0.5313, 0.0492], ["Se", 0.0235, 0.1965, 0.9792], ["Se", 0.022, 0.1945, 0.1178], ["Mo", 0.5234, 0.8634, 0.0492], ["Se", 0.1901, 0.5309, 0.9797], ["Se", 0.1908, 0.5315, 0.1179], ["Mo", 0.5242, 0.3643, 0.0498], ["Se", 0.1875, 0.0289, 0.9808], ["Se", 0.19, 0.0304, 0.1195], ["Mo", 0.6901, 0.697, 0.0497], ["Se", 0.357, 0.3637, 0.9808], ["Se", 0.3562, 0.3639, 0.1189], ["Mo", 0.8564, 0.0292, 0.0487], ["Se", 0.524, 0.6969, 0.9796], ["Se", 0.5233, 0.6973, 0.119], ["Mo", 0.6905, 0.1973, 0.0492], ["Se", 0.3568, 0.8644, 0.9801], ["Se", 0.3571, 0.8646, 0.1187], ["Mo", 0.8567, 0.5297, 0.05], ["Se", 0.5238, 0.1982, 0.9802], ["Se", 0.524, 0.1973, 0.1191], ["Mo", 0.0227, 0.8628, 0.0501], ["Se", 0.6911, 0.531, 0.9805], ["Se", 0.6903, 0.5305, 0.1195], ["Mo", 0.0232, 0.3631, 0.0491], ["Se", 0.6899, 0.0301, 0.9796], ["Se", 0.6903, 0.0301, 0.1184], ["O", 0.6769, 0.7449, 0.6474], ["O", 0.3324, 0.2744, 0.5568], ["O", 0.0966, 0.1299, 0.3695], ["Ti", 0.0846, 0.9425, 0.5102], ["O", 0.1774, 0.861, 0.8683], ["Ti", 0.6623, 0.4977, 0.7907], ["O", 0.7793, 0.0194, 0.7985], ["Al", 0.5123, 0.3319, 0.3676], ["Ti", 0.8857, 0.2883, 0.4617], ["O", 0.7693, 0.6052, 0.5924], ["O", 0.7131, 0.2333, 0.4912], ["Ti", 0.5464, 0.6098, 0.7019], ["O", 0.0177, 0.8775, 0.3659], ["O", 0.9236, 0.8055, 0.5474], ["O", 0.2171, 0.316, 0.454], ["Ti", 0.8786, 0.0306, 0.5247], ["Ti", 0.8944, 0.4415, 0.7341], ["Al", 0.8956, 0.6404, 0.5377], ["Ti", 0.8501, 0.8, 0.6188], ["Al", 0.4153, 0.1859, 0.5799], ["O", 0.0034, 0.6383, 0.7302], ["O", 0.1791, 0.9802, 0.4476], ["Ti", 0.0581, 0.6293, 0.6481], ["Ti", 0.1714, 0.2796, 0.5254], ["O", 0.0421, 0.4637, 0.4681], ["Ti", 0.0727, 0.3511, 0.7143], ["O", 0.5415, 0.4975, 0.4994], ["O", 0.8472, 0.3685, 0.3995], ["Al", 0.3295, 0.8889, 0.573], ["O", 0.4411, 0.0669, 0.5412], ["O", 0.6144, 0.278, 0.6741], ["O", 0.9935, 0.1641, 0.7161], ["O", 0.7541, 0.4021, 0.7766], ["O", 0.0457, 0.527, 0.3152], ["O", 0.1828, 0.6865, 0.4202], ["O", 0.3615, 0.0381, 0.781], ["O", 0.4854, 0.9342, 0.4608], ["O", 0.467, 0.6747, 0.4513], ["O", 0.5443, 0.3017, 0.4368], ["O", 0.8819, 0.8863, 0.7157], ["O", 0.9094, 0.9373, 0.4652], ["O", 0.8542, 0.2757, 0.6964], ["Ti", 0.4406, 0.48, 0.5659], ["O", 0.6, 0.102, 0.3656], ["Ti", 0.4575, 0.1438, 0.7129], ["O", 0.1983, 0.9407, 0.5662], ["O", 0.0499, 0.7448, 0.4851], ["O", 0.5882, 0.4046, 0.8545], ["O", 0.7046, 0.5693, 0.7063], ["Ti", 0.5532, 0.8019, 0.6258], ["O", 0.4712, 0.2831, 0.7652], ["O", 0.6893, 0.9614, 0.5128], ["O", 0.5808, 0.3342, 0.573], ["O", 0.6774, 0.971, 0.6713], ["O", 0.3659, 0.087, 0.6436], ["O", 0.021, 0.4122, 0.7712], ["O", 0.802, 0.5152, 0.4893], ["O", 0.8582, 0.9574, 0.5943], ["Al", 0.5408, 0.5764, 0.4334], ["O", 0.0524, 0.3521, 0.2228], ["Ti", 0.5001, 0.2218, 0.838], ["Ti", 0.6946, 0.1531, 0.6681], ["O", 0.5142, 0.6877, 0.5608], ["O", 0.2963, 0.7458, 0.5263], ["Ti", 0.634, 0.3844, 0.4972], ["O", 0.3411, 0.1491, 0.8722], ["O", 0.5498, 0.0617, 0.7192], ["O", 0.0938, 0.4995, 0.6663], ["Ti", 0.4876, 0.7909, 0.5021], ["O", 0.8947, 0.1709, 0.4177], ["Ti", 0.4559, 0.9535, 0.3847], ["Ti", 0.609, 0.0757, 0.5296], ["O", 0.5032, 0.4788, 0.6377], ["Ti", 0.3297, 0.3448, 0.7826], ["O", 0.9965, 0.7907, 0.6541], ["Ti", 0.1166, 0.8087, 0.4085], ["Ti", 0.7417, 0.9223, 0.7338], ["O", 0.0828, 0.09, 0.5379], ["O", 0.268, 0.4492, 0.558], ["Ti", 0.9302, 0.1234, 0.3435], ["Ti", 0.0128, 0.5332, 0.3865], ["O", 0.8581, 0.4878, 0.656], ["Ti", 0.2247, 0.0061, 0.824], ["O", 0.8117, 0.6659, 0.8025], ["Ti", 0.6858, 0.4601, 0.6429], ["O", 0.7003, 0.1536, 0.5933], ["O", 0.5024, 0.5105, 0.7679], ["O", 0.4915, 0.8999, 0.5822], ["O", 0.9779, 0.1098, 0.2699], ["O", 0.9586, 0.6509, 0.3861], ["O", 0.6076, 0.1499, 0.852], ["Ti", 0.9265, 0.748, 0.7451], ["Al", 0.7309, 0.2655, 0.3451], ["O", 0.4375, 0.6771, 0.6708], ["O", 0.3387, 0.2138, 0.3524], ["Al", 0.1747, 0.9325, 0.641], ["O", 0.9693, 0.2218, 0.5236], ["Ti", 0.8518, 0.8454, 0.3978], ["Ti", 0.1888, 0.0381, 0.3427], ["O", 0.866, 0.2437, 0.3126], ["O", 0.1951, 0.153, 0.7861], ["O", 0.0234, 0.6086, 0.5683], ["O", 0.065, 0.8994, 0.7749], ["O", 0.4715, 0.8263, 0.3477], ["O", 0.4498, 0.4496, 0.3827], ["O", 0.1451, 0.0535, 0.6727], ["Ti", 0.1289, 0.6358, 0.4983], ["Ti", 0.2461, 0.3122, 0.3787], ["O", 0.2935, 0.3925, 0.8476], ["Ti", 0.0604, 0.055, 0.7327], ["O", 0.7063, 0.6874, 0.4113], ["O", 0.246, 0.3859, 0.7288], ["O", 0.1431, 0.3613, 0.3401], ["O", 0.6389, 0.3413, 0.3262], ["O", 0.6183, 0.7611, 0.7519], ["O", 0.2275, 0.8048, 0.6383], ["O", 0.8076, 0.9463, 0.3545], ["O", 0.2784, 0.9317, 0.3631], ["Al", 0.0322, 0.3789, 0.2914], ["O", 0.1565, 0.031, 0.2707], ["H", 0.1188, 0.4229, 0.1996], ["H", 0.0858, 0.0552, 0.2611], ["H", 0.5567, 0.8442, 0.3322], ["H", 0.9911, 0.1737, 0.24], ["H", 0.2398, 0.8433, 0.8888], ["H", 0.7292, 0.9759, 0.8322], ["H", 0.6928, 0.1867, 0.8326], ["H", 0.3107, 0.3712, 0.885]]}, "definitions": "The barrier for holes is the channel's valence edge less the insulator's, and that for electrons is the insulator's conduction edge less the channel's. By our own rule, the glass's valence edge passes over one filled level for every 20 anions, which in oxides usually puts it 0.2 to 0.7 eV under the highest, and with nitrogen can put it further. Its conduction edge passes over up to as many empty levels that are spread over fewer than ten atoms.", "run_times": ["r²SCAN and HSE06 on the channel in our DFT code, 2 runs (3 to 12 atoms): 10 to 58 s each on 16 vCPUs (AMD EPYC).", "melt, quench and vibrations of the glass with PET-MAD, 6 runs (116 atoms): 2,775 to 2,867 s each on 4 vCPUs (AMD EPYC).", "r²SCAN relaxation of the glass in our DFT code, 6 runs (116 atoms): 217 to 786 s each on 16 vCPUs (AMD EPYC, Intel Xeon).", "levels of the glass in our DFT code, once with HSE06 and twice with dielectric-dependent PBE0, 6 runs (116 atoms): 371 to 501 s each on 16 vCPUs (AMD EPYC, Intel Xeon).", "melt and quench of the film with PET-MAD, 16 runs (128 atoms): 1,087 to 7,118 s each on 4 vCPUs (AMD EPYC, Intel Xeon).", "relaxation of the sheet on the film with PET-MAD and D3, 16 runs (164 atoms): 238 to 1,160 s each on 4 vCPUs (AMD EPYC, Intel Xeon).", "r²SCAN+rVV10 relaxation of the stack in our DFT code, 16 runs (164 atoms): 81 to 197 s each on 16 vCPUs (AMD EPYC, Intel Xeon)."]}